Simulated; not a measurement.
{"formula": "BiMnO(PO4)", "space_group": "P-1", "property": "effective masses", "method": {"name": "r²SCAN+U without spin–orbit coupling or phonons, as the bare bands' conductivity masses, averaged over each edge's carriers at 300 K", "program": "The DFT code and BoltzTraP2 26.3.1"}, "notes": ["A carrier's mass is the harmonic mean over directions.", "The distance to the next band is the least at one k-point, among the states within 0.1 eV of the edge.", "Spin–orbit coupling on its heavy atoms can change the masses markedly.", "The moments are held in their order, which a real crystal may have lost at 300 K. Another order, even of nearly the same energy, can halve or double a heavy mass.", "Values are capped at 50 mₑ. A heavier mass is only rough, and the interpolation's noise can make it far too light.", "These masses can depend strongly on the U, and with the same U two codes differed by a quarter in one of our tests. Real carriers in such a crystal may hop as small polarons, which are left out.", "The remaining notes are on the crystal's structure and ground state.", "In our tests on oxides of divalent Mn or Ni, the gap in r²SCAN with a U was mostly too narrow, by up to 1.8 eV.", "With spin–orbit coupling a gap in r²SCAN+U is usually too narrow, so it needn't be nearer the real one than the gap without.", "r²SCAN+U can choose the wrong magnetic order, or give one to a crystal that really has none."], "caution": "Some of these results are doubtful; see the notes after them.", "structure": {"cell": {"a": 5.322, "b": 6.748, "c": 6.792, "alpha": 110.26, "beta": 107.37, "gamma": 97.79}, "sites": [["Bi", "2i", 0.105, 0.2695, 0.047], ["Mn", "2i", 0.3298, 0.8718, 0.7085], ["P", "2i", 0.3349, 0.3247, 0.6212], ["O", "2i", 0.1063, 0.2815, 0.395], ["O", "2i", 0.2207, 0.176, 0.7219], ["O", "2i", 0.2626, 0.9998, 0.0451], ["O", "2i", 0.4057, 0.7285, 0.4106], ["O", "2i", 0.4048, 0.5695, 0.7833]], "relaxed_in": "r²SCAN+U (U = 1.7 eV on Mn)", "starting_structure": "a calculated one from the Open Quantum Materials Database"}, "values": {"electron_mass_mₑ": 1.5, "electron_masses_by_direction_mₑ": {"at 12° from [1−10]": 0.88, "at 16° from [10−1]": 1.9, "at 19° from [111]": 2.6}, "electron_density_of_states_mass_mₑ": 1.9, "effective_density_of_conduction_states_at_300_K_per_cm3": 6.5e+19, "distance_to_the_next_conduction_band_of_its_spin_eV": 0.06, "hole_mass_mₑ": 16, "hole_masses_by_direction_mₑ": {"along a": 5.6, "at 21° from [111]": "over 50", "at 10° from [01−1]": "over 50"}, "hole_density_of_states_mass_mₑ": 18, "effective_density_of_valence_states_at_300_K_per_cm3": 1.9e+21, "distance_to_the_next_valence_band_of_its_spin_eV": 0.0}, "ground_state": {"method": "r²SCAN+U", "program": "dft", "energy_above_hull_meV_per_atom": 0, "magnetic_order": "antiferromagnetic"}, "notes_on_the_results": {"notes": ["Holes: 5.60 mₑ along a, 130 at 21° from [111] and 350 at 10° from [01−1], with a harmonic mean of 15.8. Their density-of-states mass, with all bands and valleys, is 18.1 mₑ. At the edge's own wavevector, the next band of its spin lies 0.01 eV lower. Among the states within 0.1 eV of the edge, that vertical distance falls to zero.", "The magnetic cell is twice as large as the crystal's primitive cell. That folds the bands, so the next band can be the same one, brought from another wavevector."], "on_the_method": {"known_error": "We have no test on magnets or on bands as narrow as its holes', whose masses depend strongly on the functional and the U, and whose real carriers often hop as small polarons."}}, "run_times": {"this_property": ["r²SCAN+U single point with band energies, 6 runs (32 atoms, 105 k-points, spin-polarised): from 34 s (bands at 1 k-point) to 3.1 min (bands at 320 k-points) on 16 vCPUs (AMD EPYC), summing to 11 min.", "BoltzTraP2, band interpolation and Boltzmann transport (32 atoms, 12 bands, 588 irreducible k-points): 12 s on 4 vCPUs (AMD EPYC).", "Together these used 2.9 vCPU-hours."]}}